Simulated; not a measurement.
{"formula": "CdSnSbAs", "space_group": "I2_12_12_1", "property": "Seebeck coefficient against doping and temperature", "of": {"carriers": "holes"}, "method": {"name": "Boltzmann equation at a constant relaxation time, on HSE06's bands with spin–orbit coupling, as our own script fitted them to its levels and r²SCAN's", "program": "The DFT code and BoltzTraP2 26.3.1", "known_error": "In our tests on five undoped semimetals at 300 K, it had the wrong sign in two, and missed the measured coefficients by 8 to 79 μV/K, while it gave another, Fe₂VAl, a false gap of about 1 eV. In later tests with the DFT code on ScAs and WSi₂, whose bands overlap by over 1 eV, it had the right signs, and missed their small coefficients by up to 7 μV/K. In our tests on 16 doped crystals with gaps under 1 eV in r²SCAN, it missed 66 measured coefficients by 20 μV/K in the median, and nine in ten by under 70."}, "notes": ["BoltzTraP2 interpolated the bands from 218 k-points that symmetry leaves distinct, and misses further points near the edges by about 5 meV.", "The undoped values hang on the gap, and the coefficient above all on the assumption that electrons and holes have the same relaxation time.", "Each mass is that of one parabolic band with as many holes and the same conductivity or Seebeck coefficient. Those are of the holes alone, and count the undoped crystal's own among them.", "The values without an axis are for grains of all orientations side by side.", "While one sign of carrier conducts, the coefficient depends on how the relaxation time changes with energy, and not on its length. The second set of values has scattering in proportion to the density of states, which in doped crystals missed measurements by more, nearly always falling short, and sometimes had the wrong sign.", "Doping only moves the Fermi level in the static crystal's bands, which is crude at 10²¹ per cm³. Phonon drag and polarons are left out, and whether the crystal can be so doped or so heated isn't calculated."], "caution": "Some of these results are doubtful; see the notes after them.", "structure": {"cell": {"a": 6.282, "b": 6.355, "c": 12.459}, "sites": [["Cd", "4c", 0, 0.25, 0.1119], ["Sn", "4c", 0, 0.25, 0.619], ["Sb", "4a", 0.758, 0, 0.25], ["As", "4b", 0.25, 0.9909, 0]], "relaxed_in": "r²SCAN+rVV10", "starting_structure": "a calculated one from the Open Quantum Materials Database"}, "values": {"net_doping_per_cm3": [1e+18, 1e+19, 1e+20, 1e+21], "seebeck_coefficient_microvolt_per_K": {"300 K": [18, 194, 78, 29], "600 K": [-39, 157, 141, 57], "900 K": [-52, 66, 186, 82]}, "seebeck_coefficient_with_scattering_by_density_of_states_microvolt_per_K": {"300 K": [-85, -169, 33, 2], "600 K": [-44, -100, -50, 5], "900 K": [-33, -61, -113, 6]}, "seebeck_coefficient_by_axis_microvolt_per_K": {"a": {"300 K": [14, 192, 77, 30], "600 K": [-40, 153, 140, 58], "900 K": [-52, 63, 185, 85]}, "b": {"300 K": [28, 197, 79, 29], "600 K": [-34, 167, 144, 58], "900 K": [-51, 74, 189, 84]}, "c": {"300 K": [14, 193, 77, 27], "600 K": [-43, 152, 140, 53], "900 K": [-52, 61, 184, 79]}}, "conductivity_over_relaxation_time_1e18_per_ohm_m_s": {"300 K": [0.27, 0.75, 6.6, 49], "600 K": [0.9, 0.99, 6.3, 48], "900 K": [1.8, 1.6, 6.1, 46]}, "conductivity_over_relaxation_time_by_axis_1e18_per_ohm_m_s": {"a": {"300 K": [0.28, 0.76, 6.6, 48], "600 K": [0.93, 1.0, 6.3, 47], "900 K": [1.8, 1.7, 6.1, 46]}, "b": {"300 K": [0.24, 0.71, 6.4, 49], "600 K": [0.81, 0.93, 6.2, 48], "900 K": [1.7, 1.5, 6.0, 47]}, "c": {"300 K": [0.29, 0.77, 6.7, 49], "600 K": [0.95, 1.0, 6.4, 47], "900 K": [1.9, 1.7, 6.2, 45]}}, "undoped_seebeck_coefficient_microvolt_per_K": {"300 K": -71, "600 K": -63, "900 K": -63}, "undoped_seebeck_coefficient_with_scattering_by_density_of_states_microvolt_per_K": {"300 K": -48, "600 K": -35, "900 K": -30}, "undoped_seebeck_coefficient_by_axis_microvolt_per_K": {"a": {"300 K": -72, "600 K": -63, "900 K": -63}, "b": {"300 K": -68, "600 K": -61, "900 K": -63}, "c": {"300 K": -74, "600 K": -66, "900 K": -63}}, "undoped_conductivity_over_relaxation_time_1e18_per_ohm_m_s": {"300 K": 0.35, "600 K": 0.98, "900 K": 1.9}, "undoped_conductivity_over_relaxation_time_by_axis_1e18_per_ohm_m_s": {"a": {"300 K": 0.37, "600 K": 1.0, "900 K": 1.9}, "b": {"300 K": 0.31, "600 K": 0.89, "900 K": 1.7}, "c": {"300 K": 0.38, "600 K": 1.0, "900 K": 2.0}}, "undoped_carriers_of_each_sign_per_cm3": {"300 K": 3.9e+17, "600 K": 1.7e+18, "900 K": 4.6e+18}, "fermi_level_below_the_valence_band_top_eV": {"300 K": [-0.05, 0.01, 0.14, 0.47], "600 K": [-0.13, -0.04, 0.12, 0.46], "900 K": [-0.18, -0.11, 0.08, 0.44]}, "conductivity_mass_in_electron_masses": {"300 K": [0.39, 0.4, 0.43, 0.58], "600 K": [0.42, 0.42, 0.45, 0.59], "900 K": [0.45, 0.45, 0.47, 0.61]}, "seebeck_mass_in_electron_masses": {"300 K": [0.5, 0.51, 0.58, 0.95], "600 K": [0.56, 0.56, 0.62, 0.96], "900 K": [0.62, 0.63, 0.67, 0.96]}, "highest_power_factor_over_relaxation_time_1e10_W_per_m_K2_s": {"300 K": 4.1, "600 K": 15, "900 K": 31}, "doping_at_that_power_factor_per_cm3": {"300 K": 6e+19, "600 K": 1e+21, "900 K": 1e+21}, "seebeck_coefficient_at_that_power_factor_microvolt_per_K": {"300 K": 103, "600 K": 57, "900 K": 84}, "with_a_coefficient_of_at_least_100_microvolt_per_K": {"highest_power_factor_over_relaxation_time_1e10_W_per_m_K2_s": {"600 K": 14, "900 K": 30}, "doping_at_that_power_factor_per_cm3": {"600 K": 2e+20, "900 K": 6e+20}, "seebeck_coefficient_at_that_power_factor_microvolt_per_K": {"600 K": 101, "900 K": 100}}, "gap_of_these_bands_eV": 0.01}, "ground_state": {"method": "r²SCAN+rVV10", "program": "dft", "energy_above_hull_meV_per_atom": 21, "magnetic_order": "none"}, "notes_on_the_results": {"notes": ["The bands are r²SCAN's, corrected by a fit to HSE06's own levels at 60 k-points. Near the edges the fit misses a point that is left out of it by about 21 meV, on average.", "The bands have next to no gap or overlap, against next to no gap or overlap in r²SCAN with spin–orbit coupling. A narrow gap or an overlap can change much with the method, and these results with it. HSE06 was made self-consistent on a thin k-mesh, which can widen a narrow gap by about 0.05 eV.", "Within 0.3 eV of their top, the valence bands have maxima at Γ (one valley) and at Γ (one valley, 0.09 eV lower).", "If the real crystal has a gap, even HSE06 may leave it too narrow or closed, since the structure was relaxed without one, which can move the bonds that set it.", "The undoped crystal's own electrons and holes change the coefficient by 10 μV/K or more up to 10¹⁹ per cm³ at 300 K, up to 10¹⁹ at 600 K and up to 10²⁰ at 900 K, and the second set's often at heavier doping and lower temperature too. Those values, of which some even have their sign reversed, hang on the gap, and on giving electrons and holes the same relaxation time.", "The highest power factor is sought among the dopings of 10¹⁷ to 10²¹ per cm³ that give the coefficient the carriers' own sign, and leave the Fermi level within 0.5 eV of the gap. At 600 K it is still rising at one of those limits. At 600 and 900 K its coefficient is under 100 μV/K in size, so the carriers' own conduction of heat would leave a poor thermoelectric.", "The remaining notes are on the crystal's structure and ground state.", "The ground state's bands, in r²SCAN+rVV10, touch or overlap only slightly, and that functional can close a real gap."]}, "run_times": {"this_property": ["r²SCAN single point, 2 runs (8 atoms): 10 s (36 k-points) and 27 s (360 k-points) on 4 vCPUs (AMD EPYC).", "r²SCAN single point with band energies, 2 runs (8 atoms, 200 k-points): 18 s (bands at 169 k-points) and 26 s (bands at 520 k-points) on 16 vCPUs (AMD EPYC).", "r²SCAN single point with band energies, 2 runs (8 atoms, 200 k-points): 17 s (bands at 10 k-points) and 18 s (bands at 14 k-points) on 4 vCPUs (AMD EPYC).", "r²SCAN+SOC single point with band energies, 6 runs (8 atoms, 200 k-points): from 21 s (bands at 9 k-points) to 55 s (bands at 118 k-points) on 16 vCPUs (AMD EPYC), summing to 3.6 min.", "Gaussian-process model of a hybrid's correction to the bands, 5 runs: 1 to 2 s each on 4 vCPUs (AMD EPYC), summing to 9 s.", "HSE06+SOC single point with band energies, 4 runs (8 atoms, 16 k-points, light settings): from 2.1 min (bands at 12 k-points) to 2.6 min (bands at 18 k-points) on 16 vCPUs (AMD EPYC), summing to 9.1 min.", "BoltzTraP2, band interpolation and Boltzmann transport (8 atoms, 8 bands, 218 irreducible k-points): 10 s on 4 vCPUs (AMD EPYC).", "BoltzTraP2, band interpolation and search for valleys (8 atoms, 8 bands, 218 irreducible k-points): 7 s on 4 vCPUs (AMD EPYC).", "Together these used 3.7 vCPU-hours."]}}